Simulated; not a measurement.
{"formula": "Ca2ZrF8", "space_group": "I-42m", "property": "Pockels effect", "method": {"name": "r²SCAN perturbation theory for χ⁽²⁾, the Raman tensors, the Born charges and the vibrations at Γ, in a clamped cell at 0 K and at low optical frequency", "program": "The DFT code, with our own scripts for combining those by Veithen, Gonze and Ghosez's formula", "known_error": "In our tests on ten bulk crystals with gaps over 1.5 eV in r²SCAN, a main entry was typically 16% from the measured one and 0.6 to 1.3 times it, but three or four times off against films of AlN and GaN, and other entries were rougher."}, "notes": ["r is in Voigt's notation, with x, y and z along a, b and c. Symmetry gives the entries that aren't listed, and all change sign in the inverted crystal.", "Each largest value is over all polarisations of the light and directions of the field. The field's sense, which isn't given, is the one that makes r positive, and its parts' signs follow that.", "A field E changes the refractive index n by −n³rE/2.", "The remaining notes are on the crystal's structure and ground state.", "The gap of a halide in r²SCAN is typically 25 to 35% too narrow, by our tests."], "values": {"largest_r_pm_per_V": 0.92, "largest_n3r_pm_per_V": 3.15, "largest_n3r_over_the_permittivity_along_the_field_pm_per_V": 0.28, "of_the_largest_r": {"light_polarised": "at θ = 54° from z and φ = 45° from x", "field": "at θ = 57° from z and φ = 45° from x", "electrons_part_pm_per_V": -0.05, "ions_part_pm_per_V": 0.96, "clamped_permittivity_along_the_field": 12.4, "vibrations_that_give_most": [{"frequency_cm-1": 83, "part_pm_per_V": 0.94, "kinetic_energy": "72% on F and 28% on Ca"}, {"frequency_cm-1": 179, "part_pm_per_V": 0.35, "kinetic_energy": "69% on F and 23% on Ca"}, {"frequency_cm-1": 255, "part_pm_per_V": -0.28, "kinetic_energy": "85% on F"}]}, "of_the_largest_n3r_over_the_permittivity": {"light_polarised": "at θ = 73° from z and φ = 45° from x", "field": "at θ = 18° from z and φ = 45° from x", "refractive_index": 1.506, "r_pm_per_V": 0.81, "electrons_part_pm_per_V": -0.04, "ions_part_pm_per_V": 0.85, "clamped_permittivity_along_the_field": 9.75, "vibrations_that_give_most": [{"frequency_cm-1": 179, "part_pm_per_V": 0.84, "kinetic_energy": "69% on F and 23% on Ca"}, {"frequency_cm-1": 388, "part_pm_per_V": -0.34, "kinetic_energy": "85% on F and 15% on Ca"}]}, "r_pm_per_V": {"r41": 0.8, "r63": 0.77}, "electrons_parts_pm_per_V": {"r41": -0.04, "r63": -0.04}, "ions_parts_pm_per_V": {"r41": 0.84, "r63": 0.82}, "refractive_indices_for_light_polarised": {"across c": 1.505, "along c": 1.516}}, "structure": {"cell": {"a": 5.2, "c": 11.217}, "sites": [["Ca", "4e", 0, 0, 0.3274], ["Zr", "2a", 0, 0, 0], ["F", "8i", 0.1792, 0.1792, 0.1633], ["F", "8i", 0.2393, 0.2393, 0.4442]], "relaxed_in": "r²SCAN", "starting_structure": "a calculated one, made by putting other elements into a structure from the Materials Project or the Crystallography Open Database and relaxing it with the learned potential PET-OMat"}, "ground_state": {"method": "r²SCAN", "program": "dft", "energy_above_hull_meV_per_atom": 35, "magnetic_order": "none"}, "notes_on_the_results": {"notes": ["The electrons' response keeps r²SCAN's own gap, which is about 7.3 eV on its k-mesh, though a mesh can miss the band edges. The cell is clamped, as above its acoustic resonances, so the part that a piezoelectric strain adds is left out.", "An assumed error of 0.06 eV/Å² in the force constants could change the largest r by about 0.11 pm/V.", "The product n³r is largest for about the same light and field as r."]}, "run_times": {"this_property": ["r²SCAN DFPT Raman tensors and χ⁽²⁾ with their ground state (11 atoms, 3×3×3 k-mesh, 4×4×4 k-mesh for the density and further k-points of its own for the field's response): 42 s on 16 vCPUs (Intel Xeon).", "r²SCAN DFPT Γ-point phonons, permittivity and Born charges with their ground state (11 atoms, 75 k-points, further k-points of its own for the field's response): 16 s on 16 vCPUs (AMD EPYC).", "Together these used 15 vCPU-minutes."]}}